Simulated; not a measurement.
{"formula": "Bi2W2O9", "space_group": "Pbcn", "property": "point defect", "of": {"defect": "Bi vacancy"}, "method": {"name": "r²SCAN supercell at one k-point, searched from several starting structures in PBEsol, corrected for its size, and set against HSE06's band edges", "program": "VASP 6.6.1, with our DFT code for the band edges and the permittivity, and pydefect 0.10.1 for the correction", "known_error": "This sort of defect wasn't checked systematically, but donors' levels deeper than 0.1 eV were 0.4 eV from measured ones on average, and anion vacancies' 0.6 eV; formation energies were 0.5 eV off for Schottky and Frenkel pairs, nearly all in halides, and a like calculation of neutral oxygen vacancies was 0.8 eV off."}, "notes": ["Charges from +3 to −3 were calculated, in a supercell of 208 atoms whose images lie 10.9 Å apart. There, at one mean-value k-point, away from Γ, VASP relaxed 63 defect structures with PBEsol, and then, with r²SCAN, the best at each charge that the defect held. A relaxation stops, often at its first step in the second functional, once it is predicted to gain under 4 meV more in the first or 8 meV in the second, and that gain is counted. One that runs out of steps may have up to 50 meV left. The size correction (after Kumagai and Oba) uses a static permittivity of 31 to 56 by axis.", "Each charge's spin was chosen at a k-point that splits degenerate levels, and in PBEsol unless another came close there, so a higher one may be the true one. Only the nearest neighbours are listed, so longer bonds may be left out. In such a compound of Bi and W, HSE06's gap may be too wide as well as too narrow, and the levels' depths err with it. The edges' error also passes into the formation energies of charged states, and of those with a shallow or localised carrier."], "caution": "Some of these results are doubtful; see the notes after them.", "values": {"host_band_gap_eV": 3.57, "stable_charges": [3, 2, 1, -3], "further_charges_may_be_stable": true, "transition_levels": [{"charges": "+3/+2", "above_valence_band_eV": 0.56, "below_conduction_band_eV": 3.0}, {"charges": "+2/+1", "above_valence_band_eV": 0.9, "below_conduction_band_eV": 2.67}, {"charges": "+1/-3", "above_valence_band_eV": 1.29, "below_conduction_band_eV": 2.28}], "formation_energy_with_fermi_level_at_valence_band_top_eV": {"+3": 1.46, "+2": 2.02, "+1": 2.92, "0": 4.6, "-1": 6.2, "-3": 8.08}, "formation_energy_with_fermi_level_in_mid_gap_eV": 2.73, "growth_for_these_energies": {"favours_the_defect": "most", "chemical_potentials_from_elements_at_0_K_eV": {"Bi": -2.05}, "in_equilibrium_with": ["O₂ gas at 1000 K and 1 bar", "solid WO₃ from the Materials Project"]}, "opposite_growth": {"chemical_potentials_from_elements_at_0_K_eV": {"Bi": 0.0}, "in_equilibrium_with": ["elemental Bi"], "adds_to_formation_energy_eV": 2.05}, "unpaired_electrons": {"+3": 0, "+2": 1, "+1": 2, "-3": 0}}, "structure": {"cell": {"a": 23.837, "b": 5.437, "c": 5.458}, "sites": [["Bi", "8d", 0.1963, 0.2282, 0.134], ["W", "8d", 0.0764, 0.2543, 0.6666], ["O", "4c", 0, 0.6911, 0.25], ["O", "8d", 0.0655, 0.0423, 0.4256], ["O", "8d", 0.0879, 0.4695, 0.9937], ["O", "8d", 0.1514, 0.1809, 0.7269], ["O", "8d", 0.2498, 0.0121, 0.414]], "relaxed_in": "r²SCAN", "starting_structure": "a measured one from the Crystallography Open Database"}, "ground_state": {"method": "r²SCAN", "program": "our DFT code", "energy_above_hull_meV_per_atom": 0, "magnetic_order": "none"}, "notes_on_the_results": {"notes": ["Aligned by the mean electrostatic potential, HSE06's valence-band top lies 0.51 eV below r²SCAN's, and its conduction-band bottom 0.33 eV above r²SCAN's, whose gap is 2.73 eV with the supercell's settings. These values leave out spin–orbit coupling, which narrows the ground state's gap by 0.09 eV. Unless it is said below, a deep level stays put while those edges move, so its depth changes by that edge's shift.", "The level (+1/−3) takes more than one electron at once (negative U), and there the charge 0 lies 0.39 eV higher, −1 lies 0.70 eV higher and −2 lies 0.48 eV higher with its hole self-trapped (and its self-interaction taken out).", "At a charge of −3, its 6 nearest O (at first 2.18 to 2.52 Å away) move about 0.2 Å outwards. At a charge of +1, with two unpaired electrons and 94% of the atoms' spin on two O, one O atom nearby moves 1.2 Å towards the site, and then has 1 O at 1.22 Å, while one other O atom moves 0.9 Å towards the site. At a charge of +2, with one unpaired electron and 86% of the atoms' spin on three O, one O atom nearby moves 2.4 Å, into the empty site, and then has 2 O at 1.34 to 1.37 Å. At a charge of +3, one O atom nearby moves 1.9 Å towards the site, and then has 2 O at 1.41 to 1.45 Å, while one other O atom moves 1.6 Å towards the site, and 4 atoms have between them formed 3 O–O bonds of 1.41 to 1.45 Å.", "At a charge of −1 it or the atoms near it can rearrange, but the best such structure that was found misses being stable by 0.70 eV where it comes nearest: one O atom nearby moves 1.3 Å, and then has 1 O at 1.48 Å.", "At a charge of +1 the defect can capture an electron from the conduction-band bottom, which frees 1.88 eV. Its luminescence isn't settled, since the run at a charge of 0 with the atoms held didn't finish. This capture is at the level (+1/0), 1.69 eV above the valence-band top and 1.88 eV below the conduction-band bottom. That isn't among the levels above, since the state at a charge of 0 misses being stable by 0.39 eV where it comes nearest. In that state, with one unpaired electron and 87% of the atoms' spin on two O, one O atom nearby moves 1.4 Å, and then has 1 O at 1.35 Å.", "At a charge of +3 and 0 at least one starting structure didn't settle, or rearranged the whole cell, and is left out. At a charge of −1 or above, the vacancy's holes can bond the anions around it in many ways. So further starting structures brought those anions together, or moved one towards the empty site. The most promising new structures, if any, were also relaxed in r²SCAN, and count where it finds them clearly lower. A still lower one isn't ruled out.", "With the Fermi level at the valence-band top, W on Bi's site and a distant vacancy of W together cost 1.2 eV less, so there this vacancy may turn into such a pair.", "With the Fermi level at the valence-band top, the formation energy is 7.27 eV at a charge of −2. By these runs that charge is never stable.", "O₂ is taken as no richer than at 1000 K and 1 bar, and all else is at 0 K. With the Fermi level less than 0.87 eV below the conduction-band bottom its energy is below zero, so it would form until it had pushed the Fermi level back.", "The remaining notes are on the crystal's structure and ground state.", "Without spin–orbit coupling, a wide gap in r²SCAN of an oxide of Bi is typically within about 10% of the measured edge of absorption."]}, "run_times": {"this_property": ["Our DFT code, r²SCAN single point (52 atoms, 18 k-points): 34 s on 4 vCPUs (AMD EPYC).", "Our DFT code, HSE06 single point with band energies (52 atoms, 18 k-points, bands at 4 k-points): 5.3 min on 32 vCPUs (AMD EPYC).", "Our DFT code, r²SCAN single point with band energies (52 atoms, 30 k-points, bands at 4 k-points): 18 s on 16 vCPUs (AMD EPYC).", "Our DFT code, r²SCAN DFPT Γ-point phonons, permittivity and Born charges with their ground state (52 atoms, 24 k-points, further k-points of its own for the field's response): 6.8 min on 16 vCPUs (AMD EPYC).", "pydefect, finite-size charge corrections, 78 runs: 2 to 9 s each on 4 vCPUs, summing to 5.1 min.", "Its runs, timed or not, include those on the perfect crystal, and any on an element, but not those behind its hull of competing phases."]}}